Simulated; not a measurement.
{"formula": "LaMnO4", "space_group": "I4_1/amd", "property": "magnetic ordering temperature, exchange couplings and magnons", "method": {"name": "r²SCAN+U (U = 1.7 eV on Mn) fit to collinear orders' energies, with a classical Monte Carlo", "program": "The DFT code and UppASD 6.0.2", "known_error": "On oxides and fluorides with a U it was mostly too low, and came within a quarter of the measured ordering temperature for 7 of 9 in our first test but only 1 of 11 in a second, where it gave 0.1 to 2 times the measured one, and it was far too high for a ferromagnetic iodide."}, "notes": ["These values belong to the calculated collinear order, which may well not be the real one, and another order would have others.", "The couplings are from the energies of collinear orders, with the relaxed crystal held. 12 runs were made, in cells of up to 24 atoms. The k-meshes have 30 to 45 points.", "The model leaves out anisotropy, which can hold a collinear order against a small gain.", "The Curie–Weiss temperature is much rougher than an ordering temperature, and can have the wrong sign where couplings compete.", "A coupling's neighbours are the number of such pairs that an atom of its first site has, on average.", "With the same couplings, quantum spins S would have mean-field and Curie–Weiss temperatures (S + 1)/S times as large as these classical ones.", "With a U the couplings and magnons may still be too strong. Classical spins order too low, which can hide that in the temperature.", "The remaining notes are on the crystal's structure and ground state.", "In our tests on oxides, the gap in r²SCAN with a U missed measured ones by 0.5 eV on average, and was about as often too wide as too narrow.", "r²SCAN+U can choose the wrong magnetic order, or give one to a crystal that really has none."], "caution": "Some of these results are doubtful; see the notes after them.", "values": {"neel_temperature_K": null, "mean_field_temperature_K": null, "curie_weiss_temperature_K": -18, "model_keeps_the_order": false, "magnon_bandwidth_meV": null, "mean_spins_with_what_they_induce_μB": {"Mn": 2.0}, "chief_couplings": [{"pair": "Mn–Mn", "distance_Å": 4.05, "neighbours": 4, "spins": "opposed", "J_meV": -0.9}, {"pair": "Mn–Mn", "distance_Å": 6.12, "neighbours": 4, "spins": "opposed", "J_meV": -0.07}, {"pair": "Mn–Mn", "distance_Å": 6.17, "neighbours": 8, "spins": "parallel", "J_meV": -0.08}, {"pair": "Mn–Mn", "distance_Å": 6.49, "neighbours": 2, "spins": "parallel", "J_meV": -0.27}, {"pair": "Mn–Mn", "distance_Å": 7.43, "neighbours": 4, "spins": "parallel", "J_meV": 0.07}]}, "structure": {"origin_choice": 2, "cell": {"a": 7.43, "c": 6.487}, "sites": [["La", "4a", 0, 0.75, 0.125], ["Mn", "4b", 0, 0.25, 0.375], ["O", "16h", 0, 0.0747, 0.2089]], "relaxed_in": "r²SCAN+U (U = 1.7 eV on Mn)", "starting_structure": "a guess, made by putting other elements into another crystal's structure, and relaxing or resizing it with learned potentials"}, "ground_state": {"method": "r²SCAN+U", "program": "dft", "energy_above_hull_meV_per_atom": 77, "magnetic_order": "antiferromagnetic"}, "notes_on_the_results": {"notes": ["They are fitted to E = −Σ J e·e over pairs of unit vectors, so a positive J favours parallel spins. There are 5 couplings, out to 7.4 Å, which take in those of longer bonds. The fit misses the energies by 0.02 meV per spin, where those energies span 3.9 meV per spin.", "All of one atom's couplings add up to: Mn +3.00 meV. In such a sum each counts as positive where it favours this order. In the model, parallel spins lie 3.9 meV per spin above this order, with the structure held.", "Cooled in UppASD, the model ends in a spiral or canted state, 0.18 meV per spin below this order. That gain is 10.4% of the cooled state's energy. In that state the Mn–Mn pairs at 4.05 Å that are opposed in this order have a mean cosine of −0.87, and the Mn–Mn pairs at 6.49 Å that are parallel in this order have a mean cosine of −0.50.", "In a classical Monte Carlo (UppASD) the cooled state orders at 7.3 K, against 13 K in mean field. Since that state isn't the collinear order that was calculated, neither of its temperatures is given as a value.", "The remaining notes are on the crystal's structure and ground state.", "Another structure of this formula, one built by analogy with a form of LaCrO₄, in space group P2_1/c, lies 16 meV per atom below the crystal."]}, "run_times": {"this_property": ["r²SCAN+U single point, 7 runs (spin-polarised): from 8 s (12 atoms, 45 k-points) to 44 s (24 atoms, 32 k-points) on 4 vCPUs (AMD EPYC), summing to 2.8 min.", "r²SCAN+U single point, 5 runs (24 atoms, spin-polarised): from 9 s to 13 s (both of those: 30 k-points) on 16 vCPUs (AMD EPYC), summing to 51 s.", "UppASD, classical Heisenberg Monte Carlo temperature scan with the model's ground state (2 spins and 22 couplings per cell, supercells of some thousands of spins): 19 s on 16 vCPUs (AMD EPYC).", "Together these used 30 vCPU-minutes."]}}